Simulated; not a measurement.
{"formula": "Y3Al5O12", "space_group": "Ia-3d", "property": "an insulator's quasiparticle gap, as photoemission measures it", "method": {"name": "G₀W₀, starting from the crystal as relaxed in r²SCAN", "program": "dft", "settings": {"start": "HSE06"}, "as_run": ["G₀W₀ from HSE06, by the DFT code, on the structure that r²SCAN relaxed in the DFT code, with the screening's full dependence on frequency and without spin–orbit coupling or phonons."], "by_quantity": ["band gap, least direct gap: G₀W₀ from HSE06"], "in_general": "One step of many-body perturbation theory corrects a starting functional's band edges for screened exchange and correlation. Excitons, phonons and spin–orbit coupling, which usually lower absorption edges, are left out. Started from r²SCAN it averaged 0.1 eV above 24 simple solids' measured gaps, and started from HSE06 0.3, scattering by 0.2. From r²SCAN, shallow filled d levels left gaps too narrow, by 1.4 eV in CuCl and 0.5 in ZnO, probably partly because our basis is incomplete. The DFT code calculates the quasiparticle levels. Our own scripts extrapolate them in plane waves and k-points, interpolate the corrections onto the crystal's denser bands, and for heavy atoms may estimate spin–orbit coupling from its effect in r²SCAN."}, "notes": ["G₀W₀ from HSE06, by the DFT code, on the structure that r²SCAN relaxed in the DFT code, with the screening's full dependence on frequency and without spin–orbit coupling or phonons."], "values": {"band_gap_by_G₀W₀_from_HSE06_in_eV": 7.83, "least_direct_gap_by_G₀W₀_from_HSE06_in_eV": 7.83, "excess_of_the_least_direct_gap_over_the_band_gap_by_G₀W₀_from_HSE06_in_eV": 0}, "structure": {"cell": {"a": 12.01}, "sites": [["Y", "24c", 0.125, 0, 0.25], ["Al", "16a", 0, 0, 0], ["Al", "24d", 0.375, 0, 0.25], ["O", "96h", 0.0307, 0.0504, 0.6489]], "relaxed_in": "r²SCAN", "starting_structure": "a measured one from the Crystallography Open Database"}, "notes_on_the_results": {"notes": ["Band gap by G₀W₀: 7.83 eV, direct, at Γ.", "In HSE06, G₀W₀'s two edge states lie 6.26 eV apart. With bare exact exchange in place of HSE06's exchange and correlation they would lie 15.4 eV apart, so screening takes back 7.5 eV. The quasiparticles' weights Z are 0.82 at the top and 0.86 at the bottom.", "Convergence: 8 k-points, with the screening and the empty bands cut off at 100 eV, give an unconverged 7.28 eV. Extrapolating the mesh, from 2 and 8 points, changes that by 0.00 eV. Extrapolating the basis, by runs with harder PAW files and cutoffs of up to 260 eV on a coarser mesh, from r²SCAN, and by a remainder that is fitted to higher cutoffs in small cells, changes it by +0.56 eV. The numerical error is about ±0.11 eV, mostly from the basis.", "Spin–orbit coupling changes r²SCAN's gap by under 0.02 eV."], "on_the_method": {"caveats": ["The numerical error is about ±0.11 eV, mostly from the basis."], "uncertainty_of_the_calculation": {"band gap": "0.11 eV"}}}, "run_times": {"this_calculation": ["G₀W₀@HSE06 quasiparticle energies with their ground state (80 atoms, 2 k-points, 2,207 bands, 100 eV screening cutoff): 75 s on 16 vCPUs (AMD EPYC).", "G₀W₀@HSE06 quasiparticle energies with their ground state (80 atoms, 2×2×2 k-mesh, 2,207 bands, 100 eV screening cutoff): 2.2 min on 60 vCPUs (AMD EPYC).", "G₀W₀@r²SCAN quasiparticle energies with their ground state, 2 runs (80 atoms, 1 k-point): 26 s (2,207 bands, 100 eV screening cutoff) and 47 s (2,436 bands, 105 eV screening cutoff) on 16 vCPUs.", "G₀W₀@r²SCAN quasiparticle energies with their ground state, 2 runs (80 atoms, 1 k-point): 76 s (4,489 bands, 165 eV screening cutoff) and 5.2 min (8,567 bands, 260 eV screening cutoff) on 60 vCPUs (AMD EPYC).", "r²SCAN+SOC single point with band energies (80 atoms, 3×3×3 k-mesh, with a search for the band edges over many further k-points): 48 s on 16 vCPUs (AMD EPYC).", "Together these used 9.5 vCPU-hours."]}}